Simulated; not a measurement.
{"formula": "LiUCl4", "space_group": "I4_1/a", "property": "magnetic ground state among collinear orders", "method": {"name": "r²SCAN+U (U = 1 eV on uranium)", "program": "dft", "known_error": "On oxides and halides of Ce and uranium we have tested it on only two measured magnets, which are too few to give its error."}, "notes": ["The moments are spins alone, and a site's is that within a sphere whose radius is about 0.4 of its atom's shortest bond.", "The values with spin–orbit coupling rest on a further run, with no atom moved and the spins started along c. All the others leave it out. A small change in an actinide's spin doesn't show that the coupling matters little.", "The moments on uranium are the spins alone, without the orbital moment, which opposes the spin and is usually as large or larger. The real moments on uranium, and their order, may be quite different, or they may vanish.", "In our tests on UO₂, CeO₂ and CeF₃, the gap in r²SCAN+U was about 1 to 3 eV too narrow (against the measured gaps in Chen and Kaltsoyannis, J. Phys. Chem. C 126, 11426, 2022; Lukens et al., Chemical Science, 2023; and Itoh et al., Journal of Luminescence, 2009).", "With spin–orbit coupling a gap in r²SCAN+U is usually too narrow, so it needn't be nearer the real one than the gap without."], "caution": "Some of these results are doubtful; see the notes after them.", "structure": {"origin_choice": 2, "cell": {"a": 6.567, "c": 13.614}, "sites": [["Li", "4a", 0, 0.25, 0.125], ["U", "4b", 0, 0.25, 0.625], ["Cl", "16f", 0.1691, 0.0241, 0.7915]], "relaxed_in": "r²SCAN+U (U = 1 eV on uranium)", "starting_structure": "a calculated one from the Alexandria database"}, "values": {"magnetic_order": "ferromagnetic", "kind_of_order_is_decided_in_this_method": true, "net_moment_μB_per_formula_unit": 3.0, "magnetisation_T": 0.24, "site_moments_μB": {"U": 2.75}, "with_spin_orbit": {"sizes_of_spin_moments_μB": {"U": 2.65}, "net_spin_moment_μB_per_formula_unit": 2.9}, "without_it_on_the_same_k_points": {"sizes_of_spin_moments_μB": {"U": 2.75}, "net_spin_moment_μB_per_formula_unit": 3.0}, "list_of_orders": [{"order": "parallel spins", "energy_meV_per_magnetic_atom": 0}, {"order": "spins opposed in 1/4 of the U–U pairs at 4.73 Å and half at 6.57 Å", "energy_meV_per_magnetic_atom": 0.6}, {"order": "spins opposed in half of the U–U pairs at 4.73 Å and half at 6.57 Å", "energy_meV_per_magnetic_atom": 1.2}, {"order": "spins opposed in half of the U–U pairs at 4.73 Å and all at 6.57 Å", "energy_meV_per_magnetic_atom": 1.2}, {"order": "spins opposed in all of the U–U pairs at 4.73 Å and none at 6.57 Å", "energy_meV_per_magnetic_atom": 2.2}]}, "ground_state": {"method": "r²SCAN+U", "program": "dft", "energy_above_hull_meV_per_atom": 16}, "notes_on_the_results": {"notes": ["By their coarse meshes of k-points, the list's energies can be several meV off.", "This is the lowest state found from eight collinear starts. The list's distances and energies, per U, are from rougher runs with fewer k-points, on the structure relaxed from parallel spins. With the full k-points, and relaxed only where that promised a gain, the best other state lies 0.6 meV per U higher. The list leaves out further states, from +1.2 up.", "The electrons with a U may settle in several states, and this is the lowest that a search found in this cell."]}}